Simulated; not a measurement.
{"formula": "C12H8O4N2", "space_group": "P-1", "property": "orbital make-up of the electronic states", "method": {"name": "r²SCAN+rVV10, with Löwdin's projections of the states", "program": "our DFT code", "known_error": "In our tests on 61 crystals, our DFT code and VASP agreed within 0.05 eV on a centre and 1 point on a share nine times in ten, but another choice of orbitals often changes a share by 10 to 60% of itself, and typically moves a centre by 0.1 eV, or by 0.3 for an early metal's d and 0.7 for a metal's p."}, "notes": ["Our DFT code projects the states on free atoms' orbitals, made orthogonal by Löwdin's method, and our own script averages over energy, so counts and shares are approximate.", "A shell's centre is the mean energy of the middle 80% of its filled states, over all its element's atoms, and its marks are the means around their 10% and 90% points. Its count includes its share of the bonds, so a formally empty shell has one too.", "Energies are from the valence-band top, and states are counted down to −12 eV. A shell may have gaps between its marks, so its centre is a mean and needn't be a level. Weight in a distant band can pull a mark far out, and the centre too.", "The shares of the highest filled and the lowest empty state are means over any states that are degenerate with them. Those within 0.3 eV can differ, since a flatter band nearby can outweigh that state.", "The rest of the states lies in shells that aren't named, such as most elements' outer s, or in no orbital, as between the atoms.", "The remaining notes are on the crystal's structure and ground state.", "In a crystal of molecules, the gap in r²SCAN+rVV10 was typically 35 to 45% narrower than by G₀W₀ in our tests."], "caution": "Some of these results are doubtful; see the notes after them.", "structure": {"cell": {"a": 3.58, "b": 6.266, "c": 10.703, "alpha": 100.03, "beta": 94.16, "gamma": 91.64}, "sites": [["C", "2i", -0.0045, 0.4389, 0.3212], ["C", "2i", 0.0543, 0.4511, 0.5563], ["C", "2i", 0.102, 0.4616, 0.7813], ["C", "2i", 0.2502, 0.2563, 0.7585], ["C", "2i", 0.2952, 0.1597, 0.6328], ["C", "2i", 0.3565, 0.1461, 0.8656], ["H", "2i", 0.0655, 0.5396, 0.8781], ["H", "2i", 0.1123, 0.2802, 0.309], ["H", "2i", 0.4135, 0.0009, 0.6117], ["H", "2i", 0.4057, 0.1032, 0.0871], ["O", "2i", 0.2857, 0.2202, 0.9757], ["O", "2i", 0.4703, 0.035, 0.1654], ["N", "2i", 0.1998, 0.254, 0.5341]], "relaxed_in": "r²SCAN+rVV10", "starting_structure": "a measured one from the Crystallography Open Database"}, "values": {"filled_shells": {"C 2p": {"electrons_per_atom": 2.5, "centre_eV": -4.9, "lower_mark_eV": -9.4, "upper_mark_eV": -1.0}, "H 1s": {"electrons_per_atom": 0.6, "centre_eV": -6.04, "lower_mark_eV": -10.3, "upper_mark_eV": -3.0}, "O 2p": {"electrons_per_atom": 4.6, "centre_eV": -4.18, "lower_mark_eV": -8.6, "upper_mark_eV": -1.5}, "N 2p": {"electrons_per_atom": 3.6, "centre_eV": -3.07, "lower_mark_eV": -8.9, "upper_mark_eV": -0.2}}, "shares_within_0.3_eV_of_the_valence_band_top_percent": {"C 2p": 43, "N 2p": 40, "O 2p": 4, "H 1s": 3, "the rest": 10}, "shares_within_0.3_eV_of_the_conduction_band_bottom_percent": {"C 2p": 74, "O 2p": 14, "N 2p": 9, "the rest": 3}, "shares_of_the_highest_filled_state_percent": {"N 2p": 55, "C 2p": 24, "H 1s": 4, "O 2p": 3, "the rest": 15}, "shares_of_the_lowest_empty_state_percent": {"C 2p": 74, "O 2p": 14, "N 2p": 6, "the rest": 5}}, "ground_state": {"method": "r²SCAN+rVV10", "program": "our DFT code", "energy_above_hull_meV_per_atom": 211, "magnetic_order": "none"}, "notes_on_the_results": {"notes": ["What a shell has below the lowest energy that is counted, as in the 2s bands of N, O and F, is left out, so its count can be short. That limit may run through a band here, so the marks and centres of H 1s may depend on it.", "The remaining notes are on the crystal's structure and ground state.", "Its volume ends 7% smaller than in the measured structure from which it began. The calculation leaves out thermal and zero-point expansion."]}, "run_times": {"this_property": ["Our DFT code, r²SCAN+rVV10 single point with density of states (26 atoms, 84 k-points, 864-point k-mesh for the density of states): 46 s on 16 vCPUs (AMD EPYC)."]}}